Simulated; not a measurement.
{"formula": "Rb2AcNpSe4", "space_group": "P2/m", "property": "electric field gradients and quadrupole couplings", "method": {"name": "r²SCAN+rVV10", "program": "dft", "known_error": "In our tests on 74 crystals, none a known magnet or with a U, 83 quadrupole couplings lay typically 10% from the measured ones, but small ones can be far off, and in four salts with nearly degenerate d orbitals Fe's Mössbauer splittings were mostly 1.6 to 3 times too large."}, "notes": ["The gradients are for atoms at rest. Vzz is the tensor's principal value of largest size. A coupling is the size of eQVzz/h, for the isotope's tabulated quadrupole moment Q (Stone, IAEA, INDC(NDS)-0833, 2021). A site's number counts its element's sites in the structure's order.", "Spin–orbit coupling is left out, which can move the gradients at and beside Np. In our tests it moved some heavy elements' by next to nothing, and Bi's in Bi₂Se₃ by over half.", "We haven't compared a gradient at Ac with measurement, so the known error doesn't cover it.", "The gradients are those of the magnetic state, whose order, uneven filling of the orbitals or slight distortion can give a site a gradient or an asymmetry that the structure's symmetry forbids. Where it makes a site's atoms differ, the largest is given. An NQR line leaves out the hyperfine field of that order, which would split it.", "The remaining notes are on the crystal's structure and ground state.", "A partly filled 5f shell has several states in r²SCAN, and a calculation can end in one that is up to 0.1 eV per atom above the lowest, with another gap and another ranking of the magnetic orders.", "The ground state's moments on neptunium are the spins alone, without the orbital moments that spin–orbit coupling brings. The real moments on neptunium, and their order, may be quite different, or they may vanish.", "r²SCAN puts the filled 5f levels of neptunium too high and the empty ones too low, so the real gap may be much wider than r²SCAN's.", "With spin–orbit coupling a gap in r²SCAN+rVV10 is usually too narrow, so it needn't be nearer the real one than the gap without.", "r²SCAN+rVV10 can choose the wrong magnetic order, or give one to a crystal that really has none."], "caution": "The crystal's structure or ground state is in some doubt; see the notes after the results.", "structure": {"cell": {"a": 7.731, "b": 4.461, "c": 8.296, "beta": 108.05}, "sites": [["Rb", "1a", 0, 0, 0], ["Rb", "1e", 0.5, 0.5, 0], ["Ac", "1f", 0, 0.5, 0.5], ["Np", "1g", 0.5, 0, 0.5], ["Se", "2m", 0.2477, 0, 0.709], ["Se", "2n", 0.2767, 0.5, 0.2975]], "relaxed_in": "r²SCAN+rVV10", "starting_structure": "a calculated one from the Alexandria database"}, "values": {"sites": {"Rb1": {"Vzz_1e21_V_per_m2": -3.24, "asymmetry": 0.23, "Vzz_axis": "at 46° to its shortest bond (to Se)", "isotope": "87Rb", "quadrupole_coupling_size_MHz": 10.5, "highest_NQR_line_MHz": 5.28}, "Rb2": {"Vzz_1e21_V_per_m2": -3.94, "asymmetry": 0.23, "Vzz_axis": "at 45° to its shortest bond (to Se)", "isotope": "87Rb", "quadrupole_coupling_size_MHz": 12.7, "highest_NQR_line_MHz": 6.42}, "Ac": {"Vzz_1e21_V_per_m2": 12.4, "asymmetry": 0.43}, "Np": {"Vzz_1e21_V_per_m2": null}, "Se1": {"Vzz_1e21_V_per_m2": 2.9, "asymmetry": 0.66}, "Se2": {"Vzz_1e21_V_per_m2": -2.63, "asymmetry": 0.05}}}, "ground_state": {"method": "r²SCAN+rVV10", "program": "dft", "energy_above_hull_meV_per_atom": 9, "magnetic_order": "ferromagnetic", "kind_of_order_is_decided_in_this_method": false}, "notes_on_the_results": {"notes": ["In 10²¹ V/m², Vzz comes out as +12.3 (asymmetry 0.13) at Np. That isn't given as a value, since the f shell may be partly filled, and this calculation can't be relied on for which of its orbitals are filled.", "The remaining notes are on the crystal's structure and ground state.", "The magnetic order is undecided, since the lowest states are too close to rank with confidence.", "The gap depends on the order: in r²SCAN+rVV10 and on the same k-points, another state, with opposed spins and no net moment, has a gap that is 0.12 eV wider."]}, "run_times": {"this_property": ["r²SCAN+rVV10 single point with electric field gradients (8 atoms, 140 k-points, spin-polarised): 55 s on 16 vCPUs (Intel Xeon)."]}}